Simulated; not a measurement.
{"formula": "AgMoAsO6", "space_group": "P-31c", "property": "orbital make-up of the electronic states", "method": {"name": "r²SCAN, with Löwdin's projections of the states", "program": "our DFT code", "known_error": "In our tests on 61 crystals, our DFT code and VASP agreed within 0.05 eV on a centre and 1 point on a share nine times in ten, but another choice of orbitals often changes a share by 10 to 60% of itself, and typically moves a centre by 0.1 eV, or by 0.3 for an early metal's d and 0.7 for a metal's p."}, "notes": ["Our DFT code projects the states on free atoms' orbitals, made orthogonal by Löwdin's method, and our own script averages over energy, so counts and shares are approximate.", "A shell's centre is the mean energy of the middle 80% of its filled states, over all its element's atoms, and its marks are the means around their 10% and 90% points. Its count includes its share of the bonds, so a formally empty shell has one too.", "What a shell has below the lowest energy that is counted, as in the 2s bands of N, O and F, is left out, so its count can be short.", "Energies are from the valence-band top, and states are counted down to −12 eV, or −17 for As 4s. A shell may have gaps between its marks, so its centre is a mean and needn't be a level. Weight in a distant band can pull a mark far out, and the centre too.", "The shares of the highest filled and the lowest empty state are means over any states that are degenerate with them. Those within 0.3 eV can differ, since a flatter band nearby can outweigh that state.", "The rest of the states lies in shells that aren't named, such as most elements' outer s, or in no orbital, as between the atoms. Most metals' empty p shells aren't projected on, so their neighbours' counts and shares take in part of that weight.", "The remaining notes are on the crystal's structure and ground state.", "r²SCAN puts Cu's and Ag's filled d levels too high, so such a compound's gap is typically 0.8 to 1.5 eV too narrow, and can close."], "caution": "The crystal's structure or ground state is in some doubt; see the notes after the results.", "structure": {"cell": {"a": 5.046, "c": 10.106}, "sites": [["Ag", "2b", 0, 0, 0], ["Mo", "2c", "1/3", "2/3", 0.25], ["As", "2d", "2/3", "1/3", 0.25], ["O", "12i", 0.0126, 0.3906, 0.6471]], "relaxed_in": "r²SCAN", "starting_structure": "a calculated one from the Alexandria database"}, "values": {"filled_shells": {"Ag 4d": {"electrons_per_atom": 9.8, "centre_eV": -1.39, "lower_mark_eV": -3.3, "upper_mark_eV": -0.4}, "Mo 4d": {"electrons_per_atom": 3.3, "centre_eV": -5.47, "lower_mark_eV": -7.5, "upper_mark_eV": -2.6}, "As 4s": {"electrons_per_atom": 0.6, "centre_eV": -10.44, "lower_mark_eV": -10.7, "upper_mark_eV": -7.4}, "As 4p": {"electrons_per_atom": 1.1, "centre_eV": -6.86, "lower_mark_eV": -7.6, "upper_mark_eV": -4.2}, "O 2p": {"electrons_per_atom": 4.8, "centre_eV": -4.05, "lower_mark_eV": -7.2, "upper_mark_eV": -2.0}}, "shares_within_0.3_eV_of_the_valence_band_top_percent": {"Ag 4d": 62, "O 2p": 33, "Mo 4d": 2, "the rest": 3}, "shares_within_0.3_eV_of_the_conduction_band_bottom_percent": {"Mo 4d": 54, "O 2p": 27, "As 4s": 10, "Ag 4d": 2, "the rest": 7}, "shares_of_the_highest_filled_state_percent": {"Ag 4d": 59, "O 2p": 38, "the rest": 2}, "shares_of_the_lowest_empty_state_percent": {"Mo 4d": 56, "O 2p": 23, "As 4s": 12, "the rest": 9}}, "ground_state": {"method": "r²SCAN", "program": "our DFT code", "energy_above_hull_meV_per_atom": 99, "magnetic_order": "none"}, "notes_on_the_results": {"notes": ["The remaining notes are on the crystal's structure and ground state.", "Another structure of this formula, one from the Materials Project in space group P2_12_12_1, lies 99 meV per atom below the crystal."]}, "run_times": {"this_property": ["Our DFT code, r²SCAN single point with density of states (18 atoms, 256 k-points, 1,014-point k-mesh for the density of states): 41 s on 16 vCPUs (Intel Xeon)."]}}